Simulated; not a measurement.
{"material": "amorphous Zn₅₁Ga₃₀Si₁₉ oxide", "family": "amorphous oxide semiconductors", "design": {"base": "Zn", "second": "Si", "second_percent": 19, "third": "Ga", "third_percent": 30, "fourth": null, "fourth_percent": 0}, "nominal_atomic_percent": {"Ga": 12.82, "O": 57.26, "Si": 8.12, "Zn": 21.79}, "method": "One cell of this glass, which learned potentials quenched from the melt and DFT then relaxed. One cell's values scatter about the glass's. Springs kept the hot anions from pairing. So fast a quench leaves more disorder than a real glass has, and the composition may really crystallise or unmix. VASP then calculated the cells in r²SCAN+rVV10 at one k-point, without spin. A cell counts as relaxed if no force is over 0.15 eV/Å. A learned potential proposes how the ions follow a strain or a field, and directions in which it slides are pinned. That can leave one cell's modulus a fifth too high. The moduli are Voigt's averages, an upper bound. Neighbours are counted within 1.32 times the cation's usual distance to its three nearest anions, and their means are over the cations. The mean bond length averages each kind of bond's median. The formation energy is from the elements' crystals and molecules, whose runs had their own cutoff and k-meshes, with no correction. The electrons' responses are plain r²SCAN's. ε∞ is from our DFT code, by perturbation theory on a 3×3×3 mesh, with the cells as VASP had relaxed them. The ions' part of κ is VASP's, with Born charges from a finite field at one k-point. The spectrum is VASP's, of independent electrons on a 3×3×3 mesh, with the empty bands raised by HSE06's shift. Tauc's line is fitted where α is 30,000 to 200,000 per cm, and no gap is given where it ends well below the cells' lowest transitions. The index is at 633 nm, from our DFT code's ε∞, with that spectrum's dispersion.", "check_against_measurements": {"summary": "Against measurements on dense films and bulk glasses of oxides and oxynitrides, this method's mean error, and its root-mean-square error in a change, were: density 1% low and 5% (45 cases); Young's modulus 18% low and 21% (29 cases); index 1% high and 3% (34 cases); dielectric constant κ 3% low and 37% (76 cases); Tauc gap 13% low and 23% (31 cases, and 1 with no value). Over amorphous materials of all sorts, they were 1% high and 2% for 50 bond lengths, and 1% high and 13% for 53 coordination numbers. No formation energy or thermal conductivity was compared. Those cases had ε∞ from VASP's finite field at one k-point, so the index and κ with our DFT code's ε∞ haven't been compared with measurements.", "properties": {"density": {"bar": "met", "least_change_taken_as_resolved": "12%"}, "Young's modulus": {"bar": "missed, with an error in a change of 21% (23% among films), against a bar of 11% and 64% for predicting no change", "least_change_taken_as_resolved": "26%"}, "refractive index": {"bar": "missed, with an error in a change of 4.1% among films, against a bar of 3.5% and 19% for predicting no change", "least_change_taken_as_resolved": "7%"}, "dielectric constant κ": {"bar": "missed, with an error in a change of 37% (45% among films), against a bar of 15% and 90% for predicting no change", "least_change_taken_as_resolved": "57%"}, "mean bond length": {"bar": "missed, with an error in a change of 2.7% among films, against a bar of 2% and 22% for predicting no change", "least_change_taken_as_resolved": "4%"}, "mean coordination number": {"bar": "missed, with an error in a change of 13% (15% among films), against a bar of 10% and 69% for predicting no change", "least_change_taken_as_resolved": "17%"}}}, "atoms_in_the_cell": {"Ga": 12, "O": 56, "Si": 8, "Zn": 22}, "density_g_per_cm3": 4.637, "youngs_modulus_gpa": 90.384, "mean_coordination": 4.286, "mean_bond_length_angstrom": 1.902, "formation_energy_ev_per_atom": -2.023, "static_dielectric_constant": 9.352, "refractive_index": 1.845, "bulk_modulus_gpa": 83.772, "shear_modulus_gpa": 34.232, "electronic_dielectric_constant": 3.309, "hse06_gap_between_levels_at_gamma_ev": 3.325, "failures": [], "structure_from_the_learned_potential": {"cubic_cell_side_angstrom": 10.711, "positions_angstrom": {"Ga": [[7.373, 6.554, 0.815], [4.908, 2.843, 1.47], [1.343, 0.61, 4.28], [3.879, 2.134, 9.069], [9.821, 10.068, 7.335], [4.513, 9.488, 8.283], [0.232, 4.864, 0.291], [7.958, 8.348, 3.762], [4.816, 1.33, 6.258], [7.762, 9.295, 9.866], [0.972, 1.187, 9.25], [5.195, 7.757, 5.778]], "O": [[2.577, 8.665, 1.387], [4.31, 8.785, 4.379], [5.579, 9.442, 6.726], [9.895, 4.767, 9.526], [0.951, 9.554, 4.898], [5.055, 4.577, 0.815], [5.386, 5.049, 3.379], [3.141, 0.317, 4.796], [0.711, 10.629, 7.968], [8.376, 10.19, 8.438], [3.992, 2.96, 5.95], [8.029, 4.927, 1.491], [7.256, 10.196, 0.627], [4.408, 10.497, 2.341], [0.414, 3.662, 1.647], [7.919, 2.552, 4.842], [8.66, 5.165, 4.327], [1.894, 5.402, 10.386], [8.876, 2.936, 7.182], [7.847, 10.118, 3.183], [9.859, 9.91, 1.246], [3.908, 6.224, 5.538], [2.099, 2.513, 8.519], [7.278, 2.899, 9.935], [6.431, 2.608, 2.44], [3.837, 9.27, 10.024], [4.227, 0.694, 7.94], [10.318, 1.93, 10.132], [6.667, 6.04, 9.748], [1.147, 8.418, 9.985], [0.788, 1.893, 5.44], [8.936, 0.022, 5.892], [5.349, 6.693, 7.45], [4.406, 3.905, 8.636], [2.156, 4.54, 4.495], [6.697, 4.386, 6.401], [4.175, 1.828, 0.131], [3.174, 5.835, 2.228], [3.093, 8.644, 7.361], [8.254, 7.514, 2.164], [1.246, 0.913, 2.537], [0.088, 6.415, 1.46], [6.516, 1.733, 6.927], [7.938, 6.908, 7.603], [8.748, 1.439, 1.903], [8.617, 7.667, 10.294], [6.208, 8.531, 9.112], [2.015, 4.994, 6.971], [1.37, 7.049, 5.258], [5.527, 7.067, 1.485], [6.837, 7.539, 4.956], [1.912, 0.234, 10.606], [10.512, 8.316, 6.928], [3.473, 2.781, 2.633], [9.632, 7.847, 4.418], [5.573, 0.563, 4.662]], "Si": [[8.459, 10.541, 1.68], [2.297, 9.358, 10.646], [4.41, 10.368, 3.947], [4.761, 5.684, 2.003], [2.345, 5.76, 5.552], [0.169, 8.174, 5.322], [7.46, 2.96, 6.38], [6.538, 7.052, 8.468]], "Zn": [[1.997, 3.028, 6.4], [2.911, 1.005, 1.561], [7.843, 6.023, 5.795], [4.615, 8.817, 1.283], [9.644, 1.85, 5.65], [10.651, 1.741, 1.371], [10.075, 8.106, 0.91], [7.158, 1.231, 3.651], [4.107, 3.806, 4.21], [7.199, 10.493, 6.802], [1.988, 4.151, 2.568], [2.485, 4.646, 8.826], [2.043, 6.825, 1.014], [2.736, 9.114, 5.587], [9.153, 6.313, 8.925], [9.479, 5.916, 2.819], [7.841, 2.963, 1.018], [5.977, 4.225, 9.749], [9.021, 2.988, 9.127], [1.372, 8.673, 8.128], [7.239, 4.301, 3.384], [4.83, 4.782, 6.874]]}}, "structure_relaxed_by_dft": {"cubic_cell_side_angstrom": 10.673, "positions_angstrom": {"Ga": [[7.359, 6.536, 0.802], [4.891, 2.836, 1.461], [1.346, 0.606, 4.276], [3.869, 2.119, 9.029], [9.785, 10.03, 7.288], [4.499, 9.434, 8.258], [0.221, 4.85, 0.295], [7.923, 8.321, 3.742], [4.773, 1.311, 6.225], [7.735, 9.29, 9.827], [0.961, 1.181, 9.205], [5.169, 7.706, 5.744]], "O": [[2.558, 8.652, 1.419], [4.279, 8.741, 4.343], [5.556, 9.386, 6.686], [9.865, 4.766, 9.471], [0.949, 9.515, 4.894], [5.031, 4.578, 0.818], [5.397, 5.04, 3.386], [3.152, 0.329, 4.795], [0.722, 10.573, 7.926], [8.341, 10.183, 8.393], [3.981, 2.96, 5.93], [8.023, 4.912, 1.489], [7.192, 10.171, 0.634], [4.415, 10.479, 2.322], [0.388, 3.641, 1.655], [7.879, 2.555, 4.824], [8.685, 5.13, 4.33], [1.909, 5.371, 10.385], [8.855, 2.915, 7.155], [7.818, 10.088, 3.169], [9.812, 9.902, 1.198], [3.893, 6.183, 5.505], [2.085, 2.514, 8.485], [7.24, 2.878, 9.898], [6.41, 2.611, 2.438], [3.81, 9.212, 10.004], [4.192, 0.665, 7.908], [10.27, 1.927, 10.097], [6.657, 6.026, 9.711], [1.113, 8.379, 9.978], [0.785, 1.888, 5.433], [8.899, 0.006, 5.831], [5.321, 6.665, 7.428], [4.39, 3.891, 8.606], [2.126, 4.499, 4.49], [6.681, 4.385, 6.39], [4.171, 1.804, 0.126], [3.171, 5.82, 2.27], [3.078, 8.564, 7.349], [8.241, 7.497, 2.142], [1.239, 0.887, 2.526], [0.104, 6.403, 1.463], [6.477, 1.729, 6.913], [7.915, 6.908, 7.559], [8.707, 1.448, 1.908], [8.604, 7.662, 10.236], [6.178, 8.51, 9.086], [1.997, 4.99, 6.966], [1.361, 7.014, 5.225], [5.514, 7.061, 1.481], [6.804, 7.484, 4.914], [1.9, 0.236, 10.567], [10.463, 8.256, 6.913], [3.449, 2.765, 2.626], [9.595, 7.811, 4.392], [5.578, 0.537, 4.652]], "Si": [[8.413, 10.517, 1.667], [2.275, 9.32, 10.63], [4.409, 10.325, 3.926], [4.756, 5.68, 2.017], [2.325, 5.729, 5.534], [0.165, 8.133, 5.304], [7.428, 2.95, 6.37], [6.518, 7.036, 8.43]], "Zn": [[1.982, 3.021, 6.392], [2.902, 1.008, 1.552], [7.838, 6.004, 5.771], [4.623, 8.808, 1.262], [9.607, 1.845, 5.6], [10.615, 1.715, 1.366], [10.062, 8.091, 0.885], [7.131, 1.232, 3.632], [4.092, 3.8, 4.189], [7.16, 10.463, 6.757], [1.966, 4.135, 2.564], [2.48, 4.637, 8.808], [2.057, 6.803, 1.045], [2.732, 9.074, 5.586], [9.153, 6.331, 8.87], [9.469, 5.907, 2.823], [7.828, 2.974, 1.014], [5.955, 4.223, 9.712], [8.982, 2.987, 9.091], [1.356, 8.601, 8.113], [7.244, 4.281, 3.394], [4.811, 4.761, 6.845]]}}, "run_times": ["r²SCAN response to a field in our DFT code, 4 runs (96 to 103 atoms): 23 to 28 s each on one H100."]}